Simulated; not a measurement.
{"property": "core-level binding energies and their shifts (XPS)", "surface": "bare Co(0001)", "species": "What this step leaves on the surface.", "step": "Ligand's decomposition on a metal, on bare Co(0001): first OMe is adsorbed alone; and in this step it breaks at its O–C bond", "equation": "OMe* → O* + CH₃*", "notation": "A star marks what is bound to the surface.", "molecules": ["MeOH, methanol"], "structure_from": "r²SCAN+rVV10 in our DFT code relaxed it, after a search with a learned potential. Nothing here shows that the step occurs, and the product may have lower forms.", "series": ["Core levels after a step on several surfaces: first OMe is adsorbed alone; and in this step it breaks at its O–C bond, changing the surface"], "slab": "The slab was cut from the bulk crystal, with 4 atomic layers. The lowest 2 are held at the bulk's places. Here its cell has 64 Co, C, O and 3 H in all, on 0.84 nm², which makes 1.19 of the added species per nm².", "definition": "A binding energy is the energy that takes one electron out of that atom's core shell, with the other electrons relaxed and the nuclei held, as in the main line of an X-ray photoelectron spectrum (XPS). It counts from the Fermi level. For a shift from a gas, the clean face's work function is added. A shift is this line less the other, so that a positive one is a higher binding energy. Its initial-state part is the change in the depth of the shell's Kohn–Sham level without a hole, and its final-state part is the rest, which is negative where the hole is better screened. Satellites, multiplets and vibrations are left out.", "method": "Plane-wave PAW DFT in VASP 6.6.1, in r²SCAN, RPBE and PBEsol, all on that one structure, with a cutoff of 450 eV, real-space projectors, Gaussian smearing of 0.15 eV, a shifted 3×3 mesh, and the Coulomb kernel cut off across the vacuum. The PAW files are Co, C, O and H. Each energy is the difference of two self-consistent total energies, with and without the hole (ΔSCF). The hole is spherical and has no spin, and the rest of the core is frozen. The runs are spin-polarised, with a free moment. The electron goes to the Fermi level. Our own classical correction, for a charge and its mirror image with the calculated dipole, takes out the repulsion of the hole's periodic images. Charges are Bader's, from critic2, and count the hole's own. They're only a rough guide to a shift, since a hole makes its atom's basin swell, and the border between two atoms of one element moves easily. So a species' gain of Bader electrons overstates what the hole draws from the slab, most of all where its atom is bonded to the surface. A bond here is a distance within about 0.4 Å of the sum of two covalent radii.", "scale": "The calculation gives only differences, so each functional is made to match one measured line of each element, which no shift depends on: O 1s at 539.9 eV in H2O gas (as given by Ozaki et al., 2016); C 1s at 290.84 eV in CH4 gas (as given by Wang and Chong, 2025); Co 2p3/2 at 778.06 eV from the Fermi level in CoTe₂ (as given by Shelke et al., 2025).", "known_errors": "Our lab check was on faces of metals, clean and with atoms or small molecules. r²SCAN missed 19 measured shifts of the substrate's own top atoms by 0.07 eV on average, or 20% of their mean size (RPBE by 0.06 eV and PBEsol by 0.06 eV), and by 0.1 at most, and had the right sign in 15 of the 15 of 0.2 eV or more. It missed 34 binding energies by 0.20 eV on average, or 0.05% (RPBE by 0.26 eV and PBEsol by 0.27 eV), and by 0.7 at most. In a change of those from one species or surface to another it missed by 0.29 eV, or 23% of the changes' mean size. That met our own marks. The scale of Co is set in a metallic crystal, and carries over to other materials less well. On such scales r²SCAN's binding energies of gases were off from measurements by -0.1 to +0.1 eV for Sn, -1.2 to -0.3 eV for Ti, -1.1 to -0.3 eV for Cr, +0.3 to +0.4 eV for Fe and +0.2 to +0.9 eV for Co (at most 0.3%), and no other element was tested. A distance between such a line and another element's has that error too, and shifts between like compounds should be surer. On the molecules by which we chose the PAW files, r²SCAN's shifts differed on average from those of all-electron PySCF, whose whole core relaxes, by 0.03 eV for O (2%; 8 molecules; 0.05 eV in the final-state part alone), 0.05 eV for C (1%; 10 molecules; 0.03 eV in the final-state part alone) and 0.04 eV for Co (5%; 2 molecules; 0.17 eV in the final-state part alone). In tests on Al, Cu or Ru, a line moved by 0.02 eV on average and 0.07 at most with the holes twice as far apart, at the same coverage (6 holes, in PBEsol); by 0.01 eV on average and 0.02 at most with a finer k-mesh (6 holes, in PBEsol); by 0.04 eV on average and 0.14 at most with a cutoff of 600 eV and exact projectors (6 holes, in r²SCAN). At the top of a tall species the holes' distance moved one by 0.11 eV. No thicker slab of a metal was tested. No shift of a surface species from a free molecule was checked against measurements, and such a one also has the error of the face's vacuum level. The lines are for this coverage, and include the field of the species in the other cells. In three PBEsol tests outside metals, a quarter of the coverage moved a line by 0.14 to 0.37 eV, or 14 to 27% of the species' change to the vacuum level. A line also depends on its structure: bonds 0.02 Å shorter moved one molecule's Hf 4f by 0.22 eV.", "substrate": {"about": "Its own lines are of a hole in a supercell of 36 atoms of the bulk crystal, at the slab's calculated lattice. The scales' crystals have lattices of their own, so even a pure metal's line can differ a little from the one that sets its scale.", "binding_energy_eV": {"Co 2p3/2": {"r²SCAN": 778.42, "RPBE": 778.29, "PBEsol": 778.35}}, "clean_face's_work_function_eV": {"r²SCAN": 5.01, "RPBE": 4.78, "PBEsol": 5.1}, "work_function_with_the_species_in_r²SCAN_eV": 4.77}, "lines": [{"line": "O 1s", "atom": "O1", "which_is": "O, bonded to 3 Co of the surface", "atoms_like_it_with_itself": 1, "bond_lengths_ang": {"surface Co": [1.84, 1.84, 1.93]}, "height_over_the_clean_face's_outermost_heavy_atom_ang": 1.2, "binding_energy_eV": {"r²SCAN": 529.12, "RPBE": 529.42, "PBEsol": 529.66}, "shifts": [{"from": "free MeOH's O bonded to H and C", "eV": {"r²SCAN": -4.97, "RPBE": -4.89, "PBEsol": -4.41}, "initial-state_part_in_r²SCAN_eV": 0.74, "final-state_part_in_r²SCAN_eV": -5.71}], "in_r²SCAN": {"bader_charge_without_and_with_the_hole_e": [-0.97, -0.71], "species'_gain_of_bader_electrons_with_the_hole": 0.76, "moment_without_and_with_the_hole_muB": [0.21, 0.1], "correction_for_the_hole's_images_already_included_eV": 0.0}}, {"line": "C 1s", "atom": "C2", "which_is": "C in CH3, bonded to 3 H, and to 3 Co of the surface", "atoms_like_it_with_itself": 1, "bond_lengths_ang": {"H": [1.1, 1.11, 1.11], "surface Co": [2.14, 2.14, 2.25]}, "height_over_the_clean_face's_outermost_heavy_atom_ang": 1.7, "binding_energy_eV": {"r²SCAN": 283.55, "RPBE": 283.7, "PBEsol": 283.75}, "shifts": [{"from": "free MeOH's C bonded to 3 H and O", "eV": {"r²SCAN": -3.94, "RPBE": -3.95, "PBEsol": -3.63}, "initial-state_part_in_r²SCAN_eV": 0.13, "final-state_part_in_r²SCAN_eV": -4.07}], "in_r²SCAN": {"bader_charge_without_and_with_the_hole_e": [-0.48, -1.23], "species'_gain_of_bader_electrons_with_the_hole": 0.66, "correction_for_the_hole's_images_already_included_eV": -0.02}}, {"line": "Co 2p3/2", "atom": "Co3", "which_is": "surface Co bonded to 9 Co, and to O and C of the species", "atoms_like_it_with_itself": 1, "bond_lengths_ang": {"Co": "2.41 to 2.54", "species O": [1.93], "species C": [2.25]}, "height_over_the_clean_face's_outermost_heavy_atom_ang": 0.1, "doubt": "The atom has a moment, so its measured line is split by the hole's spin, and this is only about the mean of those parts.", "binding_energy_eV": {"r²SCAN": 778.37, "RPBE": 778.25, "PBEsol": 778.31}, "shifts": [{"from": "the substrate's own line", "eV": {"r²SCAN": -0.05, "RPBE": -0.04, "PBEsol": -0.04}, "initial-state_part_in_r²SCAN_eV": -0.09, "final-state_part_in_r²SCAN_eV": 0.04}], "in_r²SCAN": {"bader_charge_without_and_with_the_hole_e": [0.34, 0.19], "moment_without_and_with_the_hole_muB": [1.86, 0.56], "correction_for_the_hole's_images_already_included_eV": 0.0}}, {"line": "Co 2p3/2", "atom": "Co4", "which_is": "surface Co bonded to 9 Co, and to O of the species", "atoms_like_it_with_itself": 2, "bond_lengths_ang": {"Co": "2.43 to 2.56", "species O": [1.84]}, "height_over_the_clean_face's_outermost_heavy_atom_ang": 0.1, "doubt": "The atom has a moment, so its measured line is split by the hole's spin, and this is only about the mean of those parts.", "binding_energy_eV": {"r²SCAN": 778.5, "RPBE": 778.35, "PBEsol": 778.39}, "shifts": [{"from": "the substrate's own line", "eV": {"r²SCAN": 0.08, "RPBE": 0.05, "PBEsol": 0.04}, "initial-state_part_in_r²SCAN_eV": 0.08, "final-state_part_in_r²SCAN_eV": 0.0}], "in_r²SCAN": {"bader_charge_without_and_with_the_hole_e": [0.25, 0.1], "moment_without_and_with_the_hole_muB": [1.88, 0.56], "correction_for_the_hole's_images_already_included_eV": 0.0}}, {"line": "Co 2p3/2", "atom": "Co5", "which_is": "surface Co bonded to 9 Co, and to C of the species", "atoms_like_it_with_itself": 2, "bond_lengths_ang": {"Co": "2.41 to 2.50", "species C": [2.14]}, "height_over_the_clean_face's_outermost_heavy_atom_ang": 0.1, "doubt": "The atom has a moment, so its measured line is split by the hole's spin, and this is only about the mean of those parts.", "binding_energy_eV": {"r²SCAN": 778.33, "RPBE": 778.2, "PBEsol": 778.25}, "shifts": [{"from": "the substrate's own line", "eV": {"r²SCAN": -0.09, "RPBE": -0.09, "PBEsol": -0.1}, "initial-state_part_in_r²SCAN_eV": -0.13, "final-state_part_in_r²SCAN_eV": 0.04}], "in_r²SCAN": {"bader_charge_without_and_with_the_hole_e": [0.11, -0.01], "moment_without_and_with_the_hole_muB": [1.77, 0.47], "correction_for_the_hole's_images_already_included_eV": 0.0}}], "agreement_of_the_functionals": {"shifts_whose_sign_they_agree_on": 2, "shifts_whose_sign_they_disagree_on": 0, "other_shifts_within_0.1_eV_of_zero_in_one_or_more": 3, "their_mean_span": "0.19 eV, or 10% of the shifts' mean size"}, "clean_face's_top_atoms'_binding_energies_in_r²SCAN_eV": ["Co bonded to 9 Co, 0.0 Å deep: 778.28", "Co bonded to 12 Co, 1.9 Å deep: 778.47"], "structure": {"about": "In Å, with z along the outward normal. The atoms with lines are numbered, and the rest of the species and the slab's nearest atoms follow.", "cell_ang": [[9.853, 0.0, 0.0], [-4.927, 8.533, 0.0], [0.0, 0.0, 19.0]], "atoms": ["O1 0.00 0.00 0.00", "C2 -2.71 -1.56 0.51", "Co3 -1.37 -0.79 -1.12", "Co4 1.17 -0.80 -1.16", "Co5 -3.78 -0.77 -1.17", "H -3.63 -1.09 0.90", "H -2.74 -2.61 0.88", "H -1.86 -1.07 1.01", "Co -0.10 1.42 -1.16", "Co -2.56 -2.89 -1.16", "Co -3.78 -2.18 -3.14", "Co -2.55 -0.06 -3.14", "Co 2.38 -2.90 -1.26", "Co 1.14 -2.18 -3.17", "Co 2.36 -0.05 -3.16", "Co 3.61 -0.76 -1.27", "Co -1.33 -2.18 -3.13", "Co -5.01 -0.06 -3.16", "Co -0.10 -0.06 -3.13", "Co -5.02 1.35 -1.26", "Co -0.06 -2.94 -1.27", "Co -2.58 1.42 -1.27", "Co -5.05 -2.92 -1.26", "Co 2.41 1.39 -1.26", "Co 1.14 3.51 -1.27", "Co -6.25 -2.18 -3.18", "Co -3.79 2.08 -3.18", "Co 1.13 2.07 -3.16", "Co 3.59 3.51 -1.25", "Co -1.32 2.08 -3.17"]}, "run_times": ["the ground state of a slab in VASP, in PBEsol and then RPBE and then r²SCAN (69 atoms): 3,511 s on 16 vCPUs (AMD EPYC).", "a core hole of a slab in VASP, in PBEsol and then RPBE and then r²SCAN, 5 runs (69 atoms): 4,174 to 5,283 s each on 16 vCPUs (AMD EPYC)."]}